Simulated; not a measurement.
{"formula": "Li2Pt3B", "space_group": "P4_332", "property": "relaxed structure and ground state", "method": {"name": "optB88-vdW", "program": "VASP 6.6.1", "in_general": "The crystal is relaxed with density functional theory in VASP, a plane-wave PAW code, using optB88-vdW, a nonlocal van der Waals functional, with spin. DFT starts from a learned potential's guess (PET-MAD or PET-OMat) where that lies near the starting structure, and from the starting structure too where the guess goes far. A few collinear magnetic orders are tried wherever a moment survives, and the relaxation keeps the starting symmetry unless such an order lowers it. All this is at 0 K, for perfectly ordered crystals, without zero-point energy, spin–orbit coupling or a Hubbard U. VASP gives the energies, forces and stresses, and our own optimiser moves the atoms and the cell, with the stress corrected for the finite cutoff."}, "structure": {"cell": {"a": 6.841}, "sites": [["Li", "8c", 0.4471, 0.4471, 0.4471], ["Pt", "12d", 0.125, 0.6883, 0.5617], ["B", "4a", 0.125, 0.125, 0.125]], "relaxed_in": "optB88-vdW", "starting_structure": "a measured one from the Crystallography Open Database", "before_relaxation": {"space_group": "P4_332", "cell": {"a": 6.755}, "sites": [["Li", "8c", 0.457, 0.457, 0.457], ["Pt", "12d", 0.125, 0.6921, 0.5579], ["B", "4a", 0.125, 0.125, 0.125]]}}, "values": {"volume_Å3_per_atom": 13.34, "density_g_per_cm3": 12.65, "formation_energy_eV_per_atom": -0.588, "band_gap_eV": 0.0, "magnetic_order": "none"}, "measured": ["Measured at an unlisted temperature: a = 6.755 Å (Eibenstein and Jung, Journal of Solid State Chemistry, 1997; COD 1511225). The relaxed volume is 3.9% larger. In the measured cell, the relaxed fractional coordinates put every atom within 0.12 Å of its measured place. One Pt atom's 2 nearest Li in the measured crystal lie at a mean of 2.63 Å, and in the relaxed one the same atoms lie at a mean of 2.78 Å. Either the calculation or the measurement may be at fault, since published coordinates are often much less sure than the cell."], "notes_on_the_results": {"notes": ["Relaxed Li₂Pt₃B: space group P4_332, 24 atoms in the primitive cell, 13.34 Å³ per atom, 12.65 g/cm³", "Neighbours: Li has 3 Li at 2.61 Å and 9 Pt (3 at 2.78, 3 at 2.84 and 3 at 2.86 Å). Pt has 2 B at 2.18 Å (148° apart), 6 Li (2 at 2.78, 2 at 2.84 and 2 at 2.86 Å) and 4 Pt at 2.78 Å. B has 6 Pt at 2.18 Å.", "Formation energy: −0.588 eV per atom, from bcc Li (space group Im-3m), fcc Pt (space group Fm-3m) and α-rhombohedral B (space group R-3m).", "Magnetism: no moments. No lower state came from starting with parallel spins.", "Band gap (optB88-vdW): none, so it is a metal. The density of states at the Fermi level, averaged over about 0.1 eV, is 0.33 per eV per atom."]}, "run_times": {"this_calculation": ["VASP, optB88-vdW single point, 4 runs (24 atoms): from 48 s (3×3×3 k-mesh, spin-polarised, light settings) to 84 s (5×5×5 k-mesh, spin-polarised, light settings) on 32 vCPUs, summing to 4.2 min.", "The learned potential PET-OMat, finite-difference Hessian to precondition DFT's relaxation, 2 runs (24 atoms): 6 to 9 s each on 4 vCPUs (AMD EPYC).", "VASP, optB88-vdW relaxation, 2 runs (24 atoms, 3 steps): 2.1 min (54 k-points) and 3.4 min (128 k-points) on 32 vCPUs (AMD EPYC).", "VASP, optB88-vdW single point with band energies (24 atoms, 128 k-points, bands at 36 k-points): 1.9 min on 32 vCPUs (AMD EPYC).", "Together these used 6.1 vCPU-hours."]}}